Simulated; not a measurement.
{"formula": "PS2", "space_group": "C2", "property": "electric field gradients and quadrupole couplings", "method": {"name": "r²SCAN+rVV10", "program": "dft", "known_error": "In our tests on 74 crystals, 83 quadrupole couplings of various elements lay typically 10% from the measured ones, and within 25% four times in five, though small ones can be far off."}, "notes": ["The gradients are for atoms at rest. Vzz is the tensor's principal value of largest size. A coupling is the size of eQVzz/h, for the isotope's tabulated quadrupole moment Q (Stone, IAEA, INDC(NDS)-0833, 2021). A site's number counts its element's sites in the structure's order.", "The remaining notes are on the crystal's structure and ground state.", "The gap in r²SCAN+rVV10 is typically 20 to 30% too narrow, by our tests."], "structure": {"cell": {"a": 13.718, "b": 4.229, "c": 11.312, "beta": 122.64}, "sites": [["P", "4c", 0.1393, 0, 0.4524], ["P", "4c", 0.1833, 0.8452, 0.0498], ["S", "4c", 0.0302, 0.1299, 0.9337], ["S", "4c", 0.089, 0.2831, 0.5682], ["S", "4c", 0.1748, 0.6759, 0.8668], ["S", "4c", 0.2047, 0.3332, 0.3662]], "relaxed_in": "r²SCAN+rVV10", "starting_structure": "a calculated one from the Alexandria database"}, "values": {"sites": {"P1": {"Vzz_1e21_V_per_m2": -10.6, "asymmetry": 0.13}, "P2": {"Vzz_1e21_V_per_m2": -10.6, "asymmetry": 0.12}, "S1": {"Vzz_1e21_V_per_m2": -23.7, "asymmetry": 0.75, "Vzz_axis": "at 88° to its shortest bond (to S)", "isotope": "33S", "quadrupole_coupling_size_MHz": 39.8, "highest_NQR_line_MHz": 21.7}, "S2": {"Vzz_1e21_V_per_m2": -23.8, "asymmetry": 0.75, "Vzz_axis": "at 88° to its shortest bond (to S)", "isotope": "33S", "quadrupole_coupling_size_MHz": 39.9, "highest_NQR_line_MHz": 21.8}, "S3": {"Vzz_1e21_V_per_m2": -19.0, "asymmetry": 0.71, "Vzz_axis": "at 87° to its shortest bond (to P)", "isotope": "33S", "quadrupole_coupling_size_MHz": 31.9, "highest_NQR_line_MHz": 17.2}, "S4": {"Vzz_1e21_V_per_m2": -18.8, "asymmetry": 0.71, "Vzz_axis": "at 87° to its shortest bond (to P)", "isotope": "33S", "quadrupole_coupling_size_MHz": 31.5, "highest_NQR_line_MHz": 17.1}}}, "ground_state": {"method": "r²SCAN+rVV10", "program": "dft", "energy_above_hull_meV_per_atom": 98, "magnetic_order": "none"}, "notes_on_the_results": {"notes": ["By Löwdin's projections, S1's p orbital along the axis of Vzz holds 1.83 electrons, and the two across it 1.19 each on average; S2's p orbital along the axis of Vzz holds 1.82 electrons, and the two across it 1.19 each on average; S3's p orbital along the axis of Vzz holds 1.79 electrons, and the two across it 1.27 each on average. These counts move charge from anions to cations, so they compare only between sites with like neighbours, and to about 0.03 electron. In our tests such counts followed large changes of a gradient, but not always those of about 10%."]}, "run_times": {"this_property": ["r²SCAN+rVV10 single point with electric field gradients (12 atoms, 144 k-points): 9 s on 16 vCPUs (AMD EPYC).", "r²SCAN+rVV10 single point (12 atoms, 144 k-points): 11 s on 16 vCPUs (AMD EPYC).", "Together these used 5.3 vCPU-minutes."]}}